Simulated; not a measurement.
{"formula": "In2SnTeO8", "space_group": "Cmmm", "property": "electric field gradients and quadrupole couplings", "method": {"name": "r²SCAN", "program": "dft", "known_error": "In our tests on 74 crystals, 83 quadrupole couplings of various elements lay typically 10% from the measured ones, and within 25% four times in five, though small ones can be far off."}, "notes": ["The gradients are for atoms at rest. Vzz is the tensor's principal value of largest size. A coupling is the size of eQVzz/h, for the isotope's tabulated quadrupole moment Q (Stone, IAEA, INDC(NDS)-0833, 2021). A site's number counts its element's sites in the structure's order.", "Spin–orbit coupling is left out, which can move the gradients at and beside In, Sn and Te. In our tests it moved some heavy elements' by next to nothing, and Bi's in Bi₂Se₃ by over half.", "The remaining notes are on the crystal's structure and ground state.", "The gap of an oxide of Zn, Cd, In or tetravalent Sn in r²SCAN is often half the real one."], "caution": "Some of these results are doubtful; see the notes after them.", "values": {"sites": {"In": {"Vzz_1e21_V_per_m2": 7.95, "asymmetry": 0.44, "Vzz_axis": "along b (towards a neighbouring O)", "isotope": "115In", "quadrupole_coupling_size_MHz": 148, "highest_NQR_line_MHz": 24.3}, "Sn": {"Vzz_1e21_V_per_m2": -20.3, "asymmetry": 0.85}, "Te": {"Vzz_1e21_V_per_m2": 4.67, "asymmetry": 0.28}, "O1": {"Vzz_1e21_V_per_m2": -8.64, "asymmetry": 0.88, "isotope": "17O", "quadrupole_coupling_size_MHz": 5.35, "highest_NQR_line_MHz": 1.44}, "O2": {"Vzz_1e21_V_per_m2": 12.8, "asymmetry": 0.7, "isotope": "17O", "quadrupole_coupling_size_MHz": 7.92, "highest_NQR_line_MHz": 2.2}, "O3": {"Vzz_1e21_V_per_m2": -12.1, "asymmetry": 0.96, "isotope": "17O", "quadrupole_coupling_size_MHz": 7.46, "highest_NQR_line_MHz": 1.99}}}, "structure": {"cell": {"a": 6.654, "b": 6.955, "c": 6.425}, "sites": [["In", "4k", 0, 0, 0.2501], ["Sn", "2b", 0.5, 0, 0], ["Te", "2c", 0.5, 0, 0.5], ["O", "4g", 0.2028, 0, 0], ["O", "4h", 0.2121, 0, 0.5], ["O", "8n", 0, 0.3172, 0.2696]], "relaxed_in": "r²SCAN", "starting_structure": "a calculated one from the Alexandria database"}, "ground_state": {"method": "r²SCAN", "program": "dft", "energy_above_hull_meV_per_atom": 49, "magnetic_order": "none"}, "notes_on_the_results": {"notes": ["By Löwdin's projections, In's p orbital along the axis of Vzz holds 0.39 electrons, and the two across it 0.38 each on average. These counts move charge from anions to cations, so they compare only between sites with like neighbours, and to about 0.03 electron. In our tests an imbalance of under 0.2 electron followed the gradient poorly.", "Where the asymmetry is near 1, Vzz's sign and axis say little."]}, "run_times": {"this_property": ["r²SCAN single point with electric field gradients (12 atoms, 256 k-points): 14 s on 4 vCPUs (AMD EPYC).", "r²SCAN single point (12 atoms, 256 k-points): 17 s on 4 vCPUs (AMD EPYC).", "Together these used 2.1 vCPU-minutes."]}}